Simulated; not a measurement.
{"formula": "C6H12N2O6P2Zn2", "space_group": "P2_1/c", "property": "surface energy and band edges", "of": {"face": "(0 1 1)", "termination": "half a plane of C, with ONH3 at 0.34 Å beneath it as cut"}, "method": {"name": "r²SCAN+rVV10 on a slab, with HSE06 for the band edges that are marked so", "program": "dft", "known_error": "In our tests on ten faces, ionisation energies were on average 0.4 eV off in HSE06 and 0.8 in r²SCAN, and up to 1.1 and 1.7 too low (MgO), and seven faces' affinities 0.3 and 0.4 eV off on average, and up to 0.9 and 1.2; the surface energy is untested."}, "notes": ["The band edges are the crystal's own, and leave out the face's states in the gap.", "The cut leaves half of one plane on each side, and a face that ends in a whole plane can have very different values.", "The cut breaks 4.9 H–C (1.09 to 1.10 Å), 4.9 N–C (1.48 Å), 2.4 N–Zn (2.10 Å) and 2.4 Zn–O (1.97 Å) bonds per nm², for the two new faces together.", "The slab is bare and stoichiometric. A learned potential (PET-OMat) chose its cut and starting positions, from which r²SCAN+rVV10 relaxed it, with its middle held. A reconstruction may have been missed.", "The remaining notes are on the crystal's structure and ground state.", "The gap in r²SCAN+rVV10 is typically 20 to 30% too narrow, by our tests."], "caution": "Some of these results are doubtful; see the notes after them.", "structure": {"cell": {"a": 6.105, "b": 10.588, "c": 9.44, "beta": 118.27}, "sites": [["N", "4e", 0.0878, 0.1246, 0.0669], ["H", "4e", 0.0075, 0.2098, 0.6536], ["H", "4e", 0.0737, 0.6079, 0.6847], ["H", "4e", 0.099, 0.7082, 0.0567], ["H", "4e", 0.1254, 0.5946, 0.3152], ["H", "4e", 0.2552, 0.1217, 0.9162], ["H", "4e", 0.298, 0.5942, 0.5286], ["Zn", "4e", 0.4321, 0.1055, 0.2741], ["C", "4e", 0.0544, 0.2361, 0.5595], ["C", "4e", 0.0975, 0.0782, 0.9218], ["C", "4e", 0.1239, 0.5636, 0.4248], ["P", "4e", 0.3407, 0.1556, 0.5955], ["O", "4e", 0.3328, 0.1387, 0.4339], ["O", "4e", 0.3415, 0.0304, 0.6771], ["O", "4e", 0.4499, 0.7443, 0.792]], "relaxed_in": "r²SCAN+rVV10", "starting_structure": "a measured one from the Crystallography Open Database", "slab": {"atoms": 180, "thickness_A": 19.6, "surface_cell": {"a": 6.1, "b": 13.56, "gamma": 83.1}}}, "values": {"surface_energy_J_per_m2": 0.66, "ionisation_energy_eV": 5.65, "electron_affinity_eV": -0.12, "ionisation_energy_hse06_eV": 6.39, "electron_affinity_hse06_eV": -0.67, "gap_at_face_eV": 3.48, "filled_surface_states_above_valence_top_eV": 0.27, "empty_surface_states_below_conduction_bottom_eV": 2.02, "tensile_surface_stress_averaged_over_directions_N_per_m": -0.3, "outer_atoms_move_out_from_slab_middle_A": {"C": {"least": -0.77, "greatest": 0.17}}}, "ground_state": {"method": "r²SCAN+rVV10", "program": "dft", "energy_above_hull_meV_per_atom": 124, "magnetic_order": "none"}, "notes_on_the_results": {"notes": ["Relaxing forms new N–H bonds of 1.02 Å.", "It moves H atoms by up to 2.4 Å, so the values are of a face that has rearranged, and may no longer end as it was cut.", "The surface stress isn't converged with thickness: a thinner slab gives 0.0 N/m."]}, "run_times": {"this_property": ["The learned potential PET-OMat, first guess at the structure, which DFT may not use (60 atoms): 26 s on 4 vCPUs (AMD EPYC).", "The learned potential PET-OMat, screening and relaxations of candidate slabs, 4 runs: from 4.8 min (at most 128 atoms, 1 face) to 21 min (at most 128 atoms, 6 faces) on 16 vCPUs, summing to 51 min.", "r²SCAN+rVV10 relaxation in a fixed cell, 6 runs (cell with vacuum): from 56 s (120 atoms, 6 k-points, 10 steps) to 2.4 min (180 atoms, 6 k-points, 12 steps) on 16 vCPUs, summing to 11 min.", "r²SCAN+rVV10 single point, 12 runs: from 10 s (60 atoms, 30 k-points) to 60 s (180 atoms, 8 k-points, cell with vacuum) on 16 vCPUs (AMD EPYC), summing to 5.7 min.", "r²SCAN+rVV10 single point with band energies, 5 runs: from 7 s (60 atoms, 12 k-points, bands at 1 k-point) to 2.2 min (180 atoms, 8 k-points, bands at 14 k-points, cell with vacuum) on 16 vCPUs, summing to 5.6 min.", "HSE06 single point with band energies (60 atoms, 12 k-points, bands at 5 k-points): 37 s on 16 vCPUs (AMD EPYC).", "HSE06 single point, 3 runs (120 atoms, cell with vacuum): from 74 s to 1.7 min (both of those: 4 k-points) on 16 vCPUs, summing to 4.2 min.", "Together these used 21 vCPU-hours.", "These runs were for 3 cuts of its faces together."]}}